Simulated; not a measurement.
{"formula": "Ba2Ga2Sn", "space_group": "C2/m", "property": "magnetic ground state among collinear orders", "method": {"name": "r²SCAN", "program": "dft", "known_error": "On metals with no moment on V to Ni or in an f shell in our tests, it told rightly whether a magnet has a net moment or is an antiferromagnet in 4 of 7, gave moments to 7 of 18 that have no magnetic order, and made weak magnets' moments several times too large. Its competing phases and elements may have used any of our builds. Put on one zero, their energies agreed within 0.13 meV per atom in nine of ten, but about one magnetic run in fifty ended in another state."}, "notes": ["The moments are spins alone, and a site's is that within a sphere whose radius is about 0.4 of its atom's shortest bond.", "A label such as Ga2 counts that element's sites, in the structure's order.", "The values leave out spin–orbit coupling."], "caution": "Some of these results are doubtful; see the notes after them.", "values": {"magnetic_order": "antiferromagnetic", "kind_of_order_is_decided_in_this_method": true, "net_moment_μB_per_formula_unit": 0.0, "site_moments_μB": {"Ga2": [0.11, -0.11]}, "list_of_orders": [{"order": "the ground state's order", "energy_meV_per_magnetic_atom": -12.0}, {"order": "no moments", "energy_meV_per_magnetic_atom": 0}]}, "structure": {"cell": {"a": 13.044, "b": 4.634, "c": 12.109, "beta": 113.38}, "sites": [["Ba", "4i", 0.1074, 0, 0.402], ["Ba", "4i", 0.2856, 0, 0.852], ["Ga", "4i", 0.0133, 0, 0.9063], ["Ga", "4i", 0.3939, 0, 0.3917], ["Sn", "4i", 0.4339, 0, 0.1802]], "relaxed_in": "r²SCAN", "starting_structure": "a calculated one from the Alexandria database"}, "ground_state": {"method": "r²SCAN", "program": "dft", "energy_above_hull_meV_per_atom": 103}, "notes_on_the_results": {"notes": ["By their coarse meshes of k-points, the list's energies can be several meV off.", "Spins are opposed in all of the Ga2–Ga2 pairs at 2.96 Å. The spins form (111) layers 1.6 to 2.2 Å apart, two up and two down. Only some starts reach its moments, and DFT often gives such a metal moments that the real one lacks, so this one's may not be real.", "This is the lowest state found from seven collinear starts. The list's distances and energies, per magnetic atom, are from rougher runs with fewer k-points, on the structure relaxed from parallel spins. With the two compared states relaxed and with the full k-points, this state lies 12.0 meV per magnetic atom below the state without moments. The atoms that count as magnetic here are half of the Ga."]}}